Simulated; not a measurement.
{"formula": "CuS2Cl", "space_group": "P2_1/c", "property": "orbital make-up of the electronic states", "method": {"name": "r²SCAN+rVV10, with Löwdin's projections of the states", "program": "our DFT code", "known_error": "In our tests on 61 crystals, our DFT code and VASP agreed within 0.05 eV on a centre and 1 point on a share nine times in ten, but another choice of orbitals often changes a share by 10 to 60% of itself, and typically moves a centre by 0.1 eV, or by 0.3 for an early metal's d and 0.7 for a metal's p."}, "notes": ["Our DFT code projects the states on free atoms' orbitals, made orthogonal by Löwdin's method, and our own script averages over energy, so counts and shares are approximate.", "A shell's centre is the mean energy of the middle 80% of its filled states, over all its element's atoms, and its marks are the means around their 10% and 90% points. Its count includes its share of the bonds, so a formally empty shell has one too.", "Energies are from the valence-band top, and states are counted down to −12 eV, or −17 for S 3p and Cl 3p. A shell may have gaps between its marks, so its centre is a mean and needn't be a level. Weight in a distant band can pull a mark far out, and the centre too.", "The shares of the highest filled and the lowest empty state are means over any states that are degenerate with them. Those within 0.3 eV can differ, since a flatter band nearby can outweigh that state.", "The rest of the states lies in shells that aren't named, such as most elements' outer s, or in no orbital, as between the atoms. Most metals' empty p shells aren't projected on, so their neighbours' counts and shares take in part of that weight.", "The remaining notes are on the crystal's structure and ground state.", "r²SCAN+rVV10 puts Cu's and Ag's filled d levels too high, so such a compound's gap is typically 0.6 to 1.1 eV too narrow, and can close."], "structure": {"cell": {"a": 7.382, "b": 4.701, "c": 11.315, "beta": 119.38}, "sites": [["Cu", "4e", 0.1837, 0.2062, 0.2468], ["S", "4e", 0.309, -0.0208, 0.6594], ["S", "4e", 0.4374, 0.6125, 0.8356], ["Cl", "4e", 0.1091, 0.0435, 0.89]], "relaxed_in": "r²SCAN+rVV10", "starting_structure": "a calculated one from the Open Quantum Materials Database"}, "values": {"filled_shells": {"Cu 3d": {"electrons_per_atom": 9.7, "centre_eV": -1.73, "lower_mark_eV": -3.8, "upper_mark_eV": -0.5}, "S 3p": {"electrons_per_atom": 4.1, "centre_eV": null, "lower_mark_eV": null, "upper_mark_eV": -1.0}, "Cl 3p": {"electrons_per_atom": 5.6, "centre_eV": -3.0, "lower_mark_eV": -4.5, "upper_mark_eV": -0.6}}, "shares_within_0.3_eV_of_the_valence_band_top_percent": {"Cu 3d": 53, "Cl 3p": 26, "S 3p": 18, "the rest": 3}, "shares_within_0.3_eV_of_the_conduction_band_bottom_percent": {"S 3p": 76, "Cu 3d": 12, "Cl 3p": 4, "the rest": 8}, "shares_of_the_highest_filled_state_percent": {"Cu 3d": 53, "Cl 3p": 26, "S 3p": 18, "the rest": 3}, "shares_of_the_lowest_empty_state_percent": {"S 3p": 85, "Cu 3d": 6, "Cl 3p": 2, "the rest": 8}}, "ground_state": {"method": "r²SCAN+rVV10", "program": "our DFT code", "energy_above_hull_meV_per_atom": 0, "magnetic_order": "none"}, "notes_on_the_results": {"notes": ["Part of S 3p lies far down, among the s bands, which pull its lower mark down to −8.2 eV, and can pull its centre too, which comes out at −4.34 eV, so neither is given as a value."]}, "run_times": {"this_property": ["Our DFT code, r²SCAN+rVV10 single point with density of states (16 atoms, 72 k-points, 576-point k-mesh for the density of states): 22 s on 16 vCPUs (AMD EPYC)."]}}